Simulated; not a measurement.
{"film": "amorphous In–Ga oxide (In:Ga = 1:5)", "defect": "two H in an oxygen vacancy", "method": "Plane-wave PAW DFT in VASP 6.6.1, with the potentials In_d, Ga_d_GW, Zn, O and H, at 450 eV, in a periodic amorphous cell of about 72 metal atoms, made self-consistent at the one k-point (¼, ¼, ¼). Each run begins with a rough one in PBEsol, which in a charged cell gives a BRMIX warning, as it starts from neutral atoms. Every run is a single point at a structure that r²SCAN relaxed in our DFT code, in a cell that a learned potential had quenched. A defect's structure is a minimum from a search about one site. It needn't be the lowest there, nor its charge the stable one. The cell has one defect for about 100 O, and a uniform background cancels any charge. Its O are matched to the perfect film's by the least movement, which also names any vacant site, and a distance from the defect is from the nearest of that site and its H. r²SCAN and LAK are meta-GGAs, and HSE06 is a screened hybrid. A quadrupole coupling, as NMR sees it, is C_Q = eQV_zz/h, where V_zz is the largest principal value in size of the electric field gradient at the nucleus, with the atoms at rest and no spin. η is that tensor's asymmetry, from 0 to 1, and near 1 the sign of C_Q means little. Q is 2.85783 for ²H, −25.58 for ¹⁷O, 772 for ¹¹⁵In, 107 for ⁷¹Ga and 122 for ⁶⁷Zn, in mb (Pyykkö, Mol. Phys. 116, 1328, 2018), the last good to 8%. The cores are frozen, so their polarisation is left out. The atoms described are any H, any hydroxyl's O, the nearest metal to any H on metal and, where electrons are trapped, the nearby metal or pair of metals whose spheres gain most s electrons in r²SCAN. Beside an H, those must also match the metals that hold the electrons in our DFT code. If that leaves no O or no metal, the most changed one is added, which is that within 4 Å whose 1s level the defect moves most, up or down. In, Ga and Zn count as bonded to O within 2.65, 2.35 and 2.5 Å, and to H within 2.45, 2.2 and 2.25, and H to O within 1.3.", "film's_making": "The film is modelled by 8 cubic, periodic and stoichiometric cells of 180 atoms, with no surface and no hydrogen of their own. A learned potential cooled each from a melt, at 10 K/ps from 1,900 to 700 K, at no pressure. r²SCAN relaxed the cells to zero pressure, though a cube keeps a shear stress of about 1 GPa, and aged them: it put a vacancy (neutral, and +2) or a proton at each O, or a hydride beside each metal atom, relaxed, undid that and relaxed again, and kept any form that was over 0.04 eV lower with no O–O or metal–metal bond. A wider search can still find lower ones. A sputtered or ALD film isn't made so, and its structure may differ.", "known_errors": "Against PySCF's r²SCAN with all electrons in 11 small molecules, the gradients at In, Ga and Zn were on average 10 to 12% too small with the usual potentials, and 2 to 4% with semicore ones, which free the next s and p shells. With either they were about 4% too small at O, and 3% too large at H. In four cells of amorphous InGaZnO₄, semicore potentials raised In's by 10%, Ga's by 9% and Zn's by 4%. No value here is corrected for that. In five defects' cells with the usual potentials, a cutoff of 600 eV or four k-points moved an element's in r²SCAN by under 1% on average. No larger cell was tried, and no second code has repeated a film.", "lab_check": "Against seven measured couplings of Zn, Ga and O in crystalline oxides and hydroxides, r²SCAN's median miss was 20%, which misses our bar of 15%, LAK's 20% and HSE06's 18%. r²SCAN's were 20 to 26% too small at three Ga, 43% at the one Zn, and up to 17% too large at three O. With semicore potentials, which we tried afterwards, its median miss was 18%. We found none at In or H, or in a film.", "series": "Quadrupole couplings: pairs of H in oxygen vacancies in amorphous In–Ga oxide (In:Ga = 1:5)", "cell": {"name": "cell 8, site 99", "atoms_with_no_defect": "In12 Ga60 O108", "side_Å": 12.98, "film's_density_g/cm³": 5.5}, "charge": "0", "hydrogen_is": "two H on metals", "metals_about_the_vacant_site_in_the_perfect_film": "InGa2", "atoms_within_4_Å_of_the_defect_or_described_below,_by_their_numbers_in_this_cell,_xyz_in_Å": "the vacant site: 0.06 -0.11 -0.26; H 179: 0.00 0.00 0.00; H 180: 2.74 -0.91 0.51; Ga 58: 2.24 -2.34 0.27; Ga 41: -0.72 -0.56 1.48; In 5: -1.01 1.59 -0.63; O 132: 0.42 1.10 -2.19; In 10: 4.23 -0.18 2.14; Ga 26: 0.96 -0.74 -2.35; O 136: 5.08 -0.31 0.22; O 74: -2.04 -1.40 0.16; O 89: -1.44 1.17 1.75; O 120: 0.87 -0.50 2.47; O 178: 1.36 -2.28 -1.35; O 140: 3.60 -1.95 2.94; O 98: 3.75 1.66 1.15; O 176: 1.06 -2.99 1.58; O 158: 3.40 -3.80 0.21; Ga 68: 4.44 1.34 -0.52; O 108: -0.68 -1.42 -2.86; Ga 66: -1.76 -2.15 -1.52; O 100: 0.02 3.12 0.58; O 165: -2.81 0.75 -1.50; Ga 38: 1.59 -2.11 3.32; O 151: 2.67 -0.11 -2.75; Ga 50: 6.03 -1.89 -0.38; O 111: -1.83 -1.53 2.64; O 166: 5.03 -1.97 -2.06; Ga 53: 2.12 1.67 -2.63; O 87: 5.89 -2.63 1.39; Ga 12: -3.65 -0.52 -0.38; In 11: 4.31 -3.92 2.08; O 94: 3.31 1.27 3.62; O 72: 3.03 2.49 -1.28; Ga 13: -0.67 3.03 2.32; O 102: -1.03 -3.80 -1.29", "nuclei": [{"nucleus": "²H of atom 179", "is": "an H on metal", "neighbours_(and_how_many_O_each_metal_has)": "Ga at 1.74 Å (4 O), In at 1.99 Å (5 O); nearest O at 2.48 and 2.48 Å", "C_Q_MHz": {"r²SCAN": 0.039, "LAK": 0.04, "HSE06": 0.04}, "η": {"r²SCAN": 0.84, "LAK": 0.84, "HSE06": 0.84}}, {"nucleus": "²H of atom 180", "is": "an H on metal", "neighbours_(and_how_many_O_each_metal_has)": "Ga at 1.54 Å (3 O), In at 2.33 Å (5 O); nearest O at 2.43 and 2.69 Å", "C_Q_MHz": {"r²SCAN": 0.087, "LAK": 0.091, "HSE06": 0.088}, "η": {"r²SCAN": 0.17, "LAK": 0.17, "HSE06": 0.18}}, {"nucleus": "¹⁷O of atom 136", "is": "the most changed O within 4 Å", "neighbours_(and_how_many_O_each_metal_has)": "Ga at 1.92 Å (5 O), Ga at 1.94 Å (5 O), In at 2.11 Å (5 O), Ga at 2.18 Å (5 O)", "from_the_defect_Å": 2.43, "in_the_perfect_film": "Ga at 1.84 Å (4 O), Ga at 1.92 Å (5 O), In at 2.12 Å (5 O)", "moved_from_there_Å": 1.74, "in_the_perfect_film_in_r²SCAN": {"C_Q_MHz": 5.0, "η": 0.88}, "C_Q_MHz": {"r²SCAN": -2.31, "LAK": -2.22, "HSE06": -2.34}, "η": {"r²SCAN": 0.85, "LAK": 0.8, "HSE06": 0.89}}, {"nucleus": "⁷¹Ga of atom 41", "is": "the nearest metal to an H on metal", "neighbours": "O at 1.87, 1.88, 1.89 and 2.05 Å; H at 1.74 Å; nearest metal In at 3.02 Å", "from_the_defect_Å": 1.74, "in_the_perfect_film": "O at 1.86, 1.87, 1.87 and 1.88 Å; nearest metal In at 3.19 Å", "moved_from_there_Å": 0.22, "in_the_perfect_film_in_r²SCAN": {"C_Q_MHz": 17.1, "η": 0.86}, "C_Q_MHz": {"r²SCAN": 17.4, "LAK": 17.5, "HSE06": 17.8}, "η": {"r²SCAN": 0.43, "LAK": 0.43, "HSE06": 0.41}}, {"nucleus": "⁷¹Ga of atom 58", "is": "the nearest metal to an H on metal", "neighbours": "O at 1.84, 1.87 and 1.87 Å; H at 1.54 Å; nearest metal Ga at 3.13 Å", "from_the_defect_Å": 1.54, "in_the_perfect_film": "O at 1.81, 1.84, 1.86 and 1.89 Å; nearest metal In at 3.15 Å", "moved_from_there_Å": 0.2, "in_the_perfect_film_in_r²SCAN": {"C_Q_MHz": 13.6, "η": 0.4}, "C_Q_MHz": {"r²SCAN": -24.5, "LAK": -24.3, "HSE06": -24.9}, "η": {"r²SCAN": 0.49, "LAK": 0.49, "HSE06": 0.48}}], "other_atoms_within_4_Å": {"columns": "the atom (and its neighbours), its distance from the defect in Å, C_Q in MHz in the perfect film in r²SCAN, the same here in r²SCAN, LAK and HSE06, and η here in r²SCAN", "rows": ["In 5 (5 O and 1 H, was 5 O) 1.99 235 183 181 192 0.46", "O 132 (InGa2) 2.31 3.99 5.17 4.80 5.38 0.20", "In 10 (5 O and 1 H, was 5 O) 2.33 252 -266 -265 -280 0.65", "Ga 26 (4 O, was 5 O) 2.36 9.4 41.6 41.8 42.8 0.34", "O 74 (Ga3) 2.48 3.26 4.17 4.00 4.30 0.20", "O 89 (InGa3, was Ga3) 2.55 3.09 1.91 1.74 2.06 0.41", "O 120 (InGa2) 2.66 3.81 4.55 4.31 4.69 0.54", "O 178 (Ga3) 2.69 5.61 5.54 5.14 5.77 0.25", "O 140 (In3Ga) 2.79 2.84 3.30 3.16 3.40 0.57", "O 98 (InGa2) 2.84 -4.78 4.18 3.79 4.41 0.92", "O 176 (Ga3) 2.88 4.44 4.00 3.80 4.09 0.73", "O 158 (InGa2) 2.98 5.03 5.15 4.86 5.31 0.48", "Ga 68 (5 O) 3.00 13.5 42.4 42.7 43.5 0.64", "O 108 (Ga3) 3.00 5.52 5.48 5.19 5.59 0.40", "Ga 66 (4 O) 3.01 22.4 -15.7 -15.6 -16.3 0.97", "O 100 (InGa2) 3.17 3.43 3.05 2.88 3.12 0.22", "O 165 (InGa2) 3.24 5.98 6.11 5.74 6.31 0.37", "Ga 38 (6 O) 3.27 -14.3 -17.6 -17.8 -18.2 0.50", "O 151 (Ga3, was Ga4) 3.36 -2.84 4.64 4.28 4.89 0.84", "Ga 50 (5 O, was 4 O) 3.55 20.3 11.2 11.2 11.5 0.48", "O 111 (Ga3) 3.56 5.13 4.82 4.49 5.03 0.43", "O 166 (Ga3) 3.60 6.04 5.55 5.13 5.78 0.65", "Ga 53 (4 O) 3.61 -26.7 16.6 16.6 17.2 0.94", "O 87 (InGa2) 3.70 -5.40 5.21 4.94 5.36 0.74", "Ga 12 (5 O) 3.71 -13.1 -22.7 -22.9 -23.5 0.22", "In 11 (6 O) 3.74 -257 225 223 235 0.95", "O 94 (In2Ga2) 3.85 -1.94 -2.12 -2.10 -2.12 0.70", "O 72 (InGa2) 3.86 5.40 5.55 5.19 5.74 0.23", "Ga 13 (5 O) 3.87 11.5 11.7 11.8 12.1 0.69", "O 102 (Ga3) 3.99 5.92 6.00 5.57 6.21 0.06"]}, "run_times": ["r²SCAN ground state, with core levels and field gradients, in VASP, 2 runs (180 to 181 atoms): 720 to 735 s each on 16 vCPUs (AMD EPYC, Intel Xeon).", "LAK ground state, with core levels and field gradients, in VASP (181 atoms): 777 s on 16 vCPUs (AMD EPYC).", "HSE06 ground state, with core levels and field gradients, in VASP (181 atoms): 3,845 s on 16 vCPUs (AMD EPYC)."]}